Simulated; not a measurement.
{"formula": "BaAu2In2", "space_group": "C2/m", "property": "plasma frequency and Fermi velocity", "method": {"name": "r²SCAN", "program": "The DFT code and BoltzTraP2 26.3.1", "known_error": "In our tests on 28 metals, its plasma frequencies missed the measured ones by 13% in the median and were mostly too high, most of all in the magnets Fe and FeSn, at 1.7 and 2.6 times the measured."}, "notes": ["BoltzTraP2 interpolated the bands from 1208 irreducible k-points. The sums over the Fermi surface are at 300 K, without spin–orbit coupling. The plasma frequency is Drude's, unscreened. All electrons are taken to have one mean free path λ, which isn't calculated. Correlations that make electrons heavier are left out."], "values": {"plasma_frequency_eV": 4.75, "rms_fermi_velocity_1e5_m_per_s": 6.71, "resistivity_times_mean_free_path_1e-16_ohm_m2": 17.0, "lowest_plasma_frequency_eV": 4.37, "highest_plasma_frequency_eV": 4.97, "resistivity_times_mean_free_path_along_best_axis_1e-16_ohm_m2": 15.6, "resistivity_times_mean_free_path_along_worst_axis_1e-16_ohm_m2": 19.8}, "structure": {"cell": {"a": 7.283, "b": 7.088, "c": 6.217, "beta": 122.77}, "sites": [["Ba", "2a", 0, 0, 0], ["Au", "4h", 0, 0.2067, 0.5], ["In", "4i", 0.3924, 0, 0.7155]], "relaxed_in": "r²SCAN", "starting_structure": "a calculated one from the Alexandria database"}, "ground_state": {"method": "r²SCAN", "program": "dft", "energy_above_hull_meV_per_atom": 39, "magnetic_order": "none"}, "notes_on_the_results": {"notes": ["The plasma frequency is 4.97 eV along a, 4.89 along b and 4.37 normal to the ab plane, with a root mean square of 4.75. On their own k-mesh, these sums have 0.52 states per eV and atom at the Fermi level.", "The resistivity times λ is 15.6 × 10⁻¹⁶ Ω m² along b, 16.2 at 8° from a and 19.8 at 8° from the normal to the ab plane, with a harmonic mean of 17.0.", "The remaining notes are on the crystal's structure and ground state.", "The crystal lies 39 meV per atom above another structure of this formula, a measured one (COD 4308151) in space group Pnma."]}, "run_times": {"this_property": ["r²SCAN single point with band energies (5 atoms, 360 k-points, bands at 160 k-points): 37 s on 4 vCPUs (Intel Xeon).", "r²SCAN single point with band energies, 4 runs (5 atoms, 360 k-points): from 14 s (bands at 462 k-points) to 23 s (bands at 320 k-points) on 16 vCPUs (Intel Xeon), summing to 81 s.", "BoltzTraP2, band interpolation and Boltzmann transport, 3 runs (5 atoms, 4 bands): from 8 s (160 irreducible k-points) to 15 s (1,208 irreducible k-points) on 4 vCPUs (AMD EPYC), summing to 32 s.", "Together these used 26 vCPU-minutes."]}}